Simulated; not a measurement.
{"formula": "RuIrZn", "space_group": "I4mm", "property": "Bader charges", "method": {"name": "r²SCAN, with Bader's analysis of the density", "program": "our DFT code", "known_error": "In our tests on over 100 crystals, our DFT code's and VASP's mean charges of an element differed by 0.01 e in the median, and by about 0.3 e at most, in perchlorates, where our DFT code's match a calculation with all the electrons."}, "notes": ["A Bader charge is not an oxidation state: in a salt it's usually smaller, and in an alloy it also counts how the atoms share the space.", "Our own script averages the atoms' charges, and gives any maximum of the density on a bond between two like atoms of a non-metal or metalloid to those atoms.", "Electrons between the atoms, as in an electride, count as an atom's unless the density has a maximum there.", "The values leave out spin–orbit coupling."], "values": {"mean_charges_e": {"Ru": 0.03, "Ir": -0.39, "Zn": 0.36}, "mean_basin_volumes_Å3": {"Ru": 14.3, "Ir": 16.0, "Zn": 11.4}}, "structure": {"cell": {"a": 2.72, "c": 11.268}, "sites": [["Ru", "2a", 0, 0, 0], ["Ir", "2a", 0, 0, 0.3459], ["Zn", "2a", 0, 0, 0.6726]], "relaxed_in": "r²SCAN", "starting_structure": "a calculated one from the Alexandria database"}, "ground_state": {"method": "r²SCAN", "program": "our DFT code", "energy_above_hull_meV_per_atom": 88, "magnetic_order": "none"}, "run_times": {"this_property": ["Our DFT code, r²SCAN single point with Bader charges (3 atoms, 5,400 k-points): 23 s on 4 vCPUs (AMD EPYC)."]}}